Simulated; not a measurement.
{"material": "amorphous Si₇₀C₁₃H₁₂N₅ at 2.350 g/cm³", "nominal_atomic_percent": {"C": 13.0, "H": 12.0, "N": 5.0, "Si": 70.0}, "how_its_cells_were_made": "Learned potentials (NEPs) cooled 6 melts of about 108 atoms (starting temperature 2800 to 3200 K) at 6.1 to 110 K/ps, at the stated density. Of several coolings of each, the amorphous one of lowest energy was annealed by the learned potential PET-MAD. The amorphous ones were 1 from NEP89 and 5 from the NEP fitted to PBEsol. VASP, in r²SCAN+rVV10 without spin, then relaxed each glass's atoms at 0 K. Springs hindered gas molecules from forming while it was hot. The density is an input. So fast a quench leaves far more dangling bonds than a real film has, and the composition may really crystallise or unmix.", "cell": "Number 5 of 6. One cell's values scatter about the glass's.", "atoms_in_the_cell": {"C": 14, "H": 14, "N": 6, "Si": 78}, "structure": {"method": "A learned potential's quench, last relaxed in r²SCAN+rVV10 by our DFT code.", "cubic_cell_side_angstrom": 12.019, "positions_angstrom": {"C": [[5.52, 10.17, 11.56], [5.88, 9.34, 10.54], [3.83, 8.14, 1.16], [11.86, 9.9, 11.6], [0.9, 5.06, 9.39], [9.85, 9.02, 9.66], [10.2, 4.38, 9.29], [11.35, 6.93, 11.15], [6.93, 9.62, 9.54], [0.85, 7.42, 11.23], [5.18, 8.09, 10.22], [2.8, 9.73, 10.5], [0.85, 3.56, 9.84], [10.82, 6.89, 7.81]], "H": [[10.24, 4.11, 8.23], [7.59, 10.44, 9.85], [0.47, 2.93, 6.96], [1.11, 7.63, 0.26], [9.16, 4.5, 9.57], [9.44, 10.03, 9.61], [3.22, 7.33, 0.75], [5.81, 7.4, 9.63], [3.51, 8.31, 2.18], [4.86, 7.77, 1.2], [4.88, 7.51, 11.1], [7.49, 8.7, 9.41], [9.06, 8.31, 9.43], [1.02, 2.89, 8.98]], "N": [[2.35, 4.96, 11.81], [0.69, 9.02, 8.65], [2.74, 4.36, 7.28], [2.93, 6.71, 9.33], [1.49, 6.87, 6.9], [3.37, 8.84, 7.72]], "Si": [[2.41, 11.28, 1.44], [6.18, 11.9, 11.68], [11.24, 5.92, 9.42], [7.22, 9.39, 2.62], [10.39, 0.79, 7.51], [2.56, 4.05, 5.55], [8.47, 4.7, 5.7], [3.94, 0.22, 6.37], [3.7, 5.64, 4.2], [5.64, 2.48, 4.69], [1.96, 2.47, 1.39], [10.87, 7.67, 4.51], [2.82, 11.65, 10.02], [10.1, 2.39, 2.12], [11.9, 6.44, 6.28], [2.35, 3.37, 11.02], [1.53, 9.64, 5.02], [9.07, 6.37, 7.25], [1.72, 8.59, 7.24], [6.4, 10.09, 7.77], [3.44, 1.9, 4.89], [10.45, 8.64, 11.38], [1.28, 4.8, 1.2], [8.15, 10.04, 6.29], [6.84, 3.8, 9.59], [10.49, 10.53, 2.52], [9.14, 2.37, 6.05], [10.92, 2.79, 4.28], [5.51, 4.38, 0.04], [7.77, 2.02, 2.45], [3.56, 2.96, 7.95], [5.43, 10.89, 3.22], [10.02, 0.32, 1.12], [4.88, 0.75, 9.98], [1.58, 0.67, 11.76], [11.05, 3.07, 10.33], [10.15, 0.93, 9.86], [2.08, 5.73, 8.09], [3.8, 10.41, 4.93], [5.24, 6.95, 5.39], [7.1, 4.18, 1.96], [5.06, 4.08, 3.1], [1.6, 6.01, 3.2], [8.69, 7.95, 5.55], [0.8, 8.26, 3.25], [6.37, 5.37, 6.7], [11.48, 11.76, 11.41], [7.04, 7.46, 3.98], [0.39, 4.61, 4.81], [7.5, 11.03, 4.33], [7.76, 3.18, 11.71], [5.6, 3.22, 6.86], [11.01, 8.76, 8.22], [3.79, 9.76, 0.17], [7.36, 2.12, 7.94], [1.89, 6.08, 10.58], [1.06, 9.12, 10.4], [9.26, 8.78, 1.49], [0.47, 9.92, 1.44], [0.5, 1.43, 6.87], [4.68, 8.94, 6.57], [11.43, 10.8, 4.69], [4.49, 3.05, 10.06], [10.03, 6.75, 2.49], [2.4, 0.75, 7.98], [7.65, 1.3, 4.61], [0.26, 0.94, 4.59], [5.8, 0.32, 7.84], [7.27, 6.04, 8.76], [8.34, 0.82, 11.5], [8.28, 5.55, 3.39], [10.32, 10.58, 6.76], [4.35, 2.7, 1.39], [3.58, 8.34, 9.37], [10.0, 3.78, 0.27], [5.76, 0.79, 1.78], [11.12, 5.74, 0.64], [2.14, 0.93, 3.19]]}}, "density": {"method": "It's an input.", "g_per_cm3": 2.35}, "pressure": {"method": "The static pressure at that density, in r²SCAN+rVV10 by our DFT code.", "known_error": "It was within 1.5 GPa of VASP's in 19 films. It depends on the quench, and isn't a prediction of a deposited film's stress.", "gpa": 0.5}, "thermal_conductivity": {"method": "Calculated by the harmonic theory of Allen and Feldman, in r²SCAN+rVV10 without spin, by our plane-wave PAW DFT code. That relaxed the cell's atoms again at its volume, to 0.003 eV/Å, and found its force constants by perturbation theory, at 500 eV and the k-point (¼, ¼, ¼). They were interpolated to 4×4×4 wavevectors. The long-ranged forces of the Born charges are left out in this cell, where the filled and empty levels at that k-point, which may be a defect's, lie within 0.5 eV, and the levels there are smeared by 0.05 eV. A mode's diffusivity sums its couplings to the others by the heat flux, and we gave that sum's delta function a Gaussian's standard deviation of 1.2 meV, which is four spacings of the lower half of the modes. The modes have Bose–Einstein statistics, and the structure is frozen at every temperature. Anharmonicity, the long free paths of sound waves, any electrons' heat and a film's interfaces are left out.", "known_error": "It failed its check, and can read far too low. For 17 films of silicon nitride, silicon and carbon at room temperature, it gave a median 0.7 of the measured value, and 0.4 to 1.0 for eight in ten. It told them apart no better than one constant does. Hydrogenated silicon came out at a third of the measured value, and a bulk diamond-like carbon at under a tenth. Three carbon films read 0.8 to 1.5 at room temperature, and 0.4 to 0.9 at 100 K.", "cautions": ["Some of these results are doubtful; see the notes after them."], "at_300_k_w_per_m_k": 0.679, "along_x_y_and_z_at_300_k_w_per_m_k": [0.638, 0.672, 0.725], "by_temperature_w_per_m_k": {"100 K": 0.382, "150 K": 0.516, "200 K": 0.597, "250 K": 0.647, "300 K": 0.679, "400 K": 0.715, "500 K": 0.733, "600 K": 0.744}, "notes_on_the_results": {"cautions": ["In this cell, halving or doubling the Gaussian changes the value at 100 K by 15%."]}}, "run_times": ["r²SCAN+rVV10 relaxation, perturbation theory and Allen–Feldman sums in our DFT code (112 atoms): 1,813 s on 16 vCPUs (AMD EPYC)."]}